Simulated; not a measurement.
{"formula": "LuRuGa2", "space_group": "P2_1/m", "property": "Mössbauer parameters", "of": {"nucleus": "99Ru"}, "method": {"name": "r²SCAN", "program": "dft", "known_error": "In our tests its isomer shifts missed 11 measured ones by 0.06 mm/s on average, of a range of 1.9."}, "notes": ["The parameters are for atoms at rest. Velocities are for the γ ray of 89.4 keV. The coupling is eQVzz, for the excited level's tabulated quadrupole moment Q of +231 mb (Stone, IAEA, INDC(NDS)-0833, 2021).", "The isomer shift is against Ru metal, from the density at the nucleus by a straight line that is fitted to the measured shifts of 11 sites. Four of those are complex ions, which we calculated in salts of our own choice. We haven't compared this nucleus's calculated couplings with measured ones.", "Spin–orbit coupling is left out, which can move the gradients at and beside Lu. In our tests it moved some heavy elements' by next to nothing, and Bi's in Bi₂Se₃ by over half."], "structure": {"cell": {"a": 4.398, "b": 6.254, "c": 5.289, "beta": 108}, "sites": [["Lu", "2e", 0.0566, 0.25, 0.1511], ["Ru", "2e", 0.8652, 0.25, 0.6007], ["Ga", "4f", 0.4077, 0.0499, 0.7257]], "relaxed_in": "r²SCAN", "starting_structure": "a calculated one from the Open Quantum Materials Database"}, "values": {"sites": {"Ru": {"isomer_shift_mm_per_s": -0.34, "quadrupole_coupling_mm_per_s": -0.36, "Vzz_1e21_V_per_m2": -4.64, "asymmetry": 0.23, "Vzz_axis": "at 70° to its shortest bond (to Ga)"}}}, "ground_state": {"method": "r²SCAN", "program": "dft", "energy_above_hull_meV_per_atom": 19, "magnetic_order": "none"}, "notes_on_the_results": {"notes": ["By Löwdin's projections, Ru's d orbitals hold 7.50 electrons, and dxy + dx²−y² − (dxz + dyz)/2 − dz² is +0.07, with z along the axis of Vzz. These counts move charge from anions to cations, so they compare only between sites with like neighbours, and to about 0.03 electron. A positive imbalance makes Vzz more positive, but uneven p orbitals, which aren't counted, often outweigh it."]}, "run_times": {"this_property": ["r²SCAN single point with electric field gradients, 2 runs (8 atoms): 38 s (1,344 k-points) and 1.7 min (2,772 k-points) on 16 vCPUs (Intel Xeon).", "r²SCAN single point (8 atoms, 630 k-points): 25 s on 16 vCPUs (Intel Xeon).", "Together these used 44 vCPU-minutes."]}}